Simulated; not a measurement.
{"formula": "MoNi2Pd5", "space_group": "Pbam", "property": "orbital make-up of the electronic states", "method": {"name": "r²SCAN, with Löwdin's projections of the states", "program": "our DFT code", "known_error": "In our tests on 61 crystals, our DFT code and VASP agreed within 0.05 eV on a centre and 1 point on a share nine times in ten, but another choice of orbitals often changes a share by 10 to 60% of itself, and typically moves a centre by 0.1 eV, or by 0.3 for an early metal's d and 0.7 for a metal's p."}, "notes": ["Our DFT code projects the states on free atoms' orbitals, made orthogonal by Löwdin's method, and our own script averages over energy, so counts and shares are approximate.", "A shell's centre is the mean energy of the middle 80% of its filled states, over all its element's atoms, and its marks are the means around their 10% and 90% points. Its count includes its share of the bonds, so a formally empty shell has one too.", "Energies are from the Fermi level, and states are counted down to −12 eV, or −17 for Mo 4d. A shell may have gaps between its marks, so its centre is a mean and needn't be a level. Weight in a distant band can pull a mark far out, and the centre too.", "Densities of states are of both spins, and are converged to about 5%, except beside narrow peaks and in dips. Those at the Fermi level are averaged over about 0.1 eV, so beside a steep edge they take in its tail.", "The rest of the states lies in shells that aren't named, such as most elements' outer s, or in no orbital, as between the atoms. Most metals' empty p shells aren't projected on, so their neighbours' counts and shares take in part of that weight."], "values": {"filled_shells": {"Mo 4d": {"electrons_per_atom": 5.0, "centre_eV": -3.31, "lower_mark_eV": -5.4, "upper_mark_eV": -0.8}, "Ni 3d": {"electrons_per_atom": 8.8, "centre_eV": -1.52, "lower_mark_eV": -3.5, "upper_mark_eV": -0.5}, "Pd 4d": {"electrons_per_atom": 9.3, "centre_eV": -3.23, "lower_mark_eV": -5.2, "upper_mark_eV": -0.9}}, "states_at_the_fermi_level_per_eV_per_atom": 0.76, "mean_states_per_eV_per_atom_in_ranges_from_the_fermi_level": {"−1.5 to 0 eV": 1.59, "−0.3 to 0 eV": 0.99, "0 to 0.3 eV": 0.79, "0 to 1.5 eV": 0.77}, "shares_at_the_fermi_level_percent": {"Pd 4d": 38, "Mo 4d": 26, "Ni 3d": 25, "the rest": 12}, "states_at_the_fermi_level_per_eV_per_atom_of_its_element": {"Mo 4d": 1.55, "Ni 3d": 0.75, "Pd 4d": 0.46}}, "structure": {"cell": {"a": 5.419, "b": 10.813, "c": 3.785}, "sites": [["Mo", "2a", 0, 0, 0], ["Ni", "4h", 0.2419, 0.1184, 0.5], ["Pd", "2c", 0, 0.5, 0], ["Pd", "4g", 0.0071, 0.2446, 0], ["Pd", "4h", 0.2464, 0.878, 0.5]], "relaxed_in": "r²SCAN", "starting_structure": "a calculated one from the Alexandria database"}, "ground_state": {"method": "r²SCAN", "program": "our DFT code", "energy_above_hull_meV_per_atom": 72, "magnetic_order": "none"}, "notes_on_the_results": {"notes": ["Within 1.5 eV of the Fermi level the density of states, per eV and atom and averaged over about 0.1 eV, is highest (2.05) at −1.05 eV. Within 1.5 eV of the Fermi level it is lowest (0.43) at the upper end of that range."]}, "run_times": {"this_property": ["Our DFT code, r²SCAN single point with density of states (16 atoms, 252 k-points, 1,224-point k-mesh for the density of states): 97 s on 16 vCPUs (Intel Xeon)."]}}